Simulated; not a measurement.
{"material": "amorphous SiO₂/largely crystalline HfO₂ with an oxide layer of 50% B and 50% Pa, at 3.6×10¹⁴ cations/cm²", "family": "thinner and thicker dipole layers between amorphous silica and largely crystalline hafnia", "design": {"dopant": "Pa", "codopant": "B", "share": 50, "cations": 4}, "added_cations_1e14_per_cm2": {"B": 1.81, "Pa": 1.81}, "method": "Learned potentials made this structure. NEP89 quenched the two films, and PET-MAD relaxed them, and then, with every mass set to 25 u, melted the middle of the stack at 5000 K, held it at 3200 K for 4.5 ps, cooled it to 1400 K in 9 ps and then to 100 K, and relaxed it. r²SCAN at 500 eV (PAW, Γ point, dipole correction) then relaxed it for up to 12 steps, towards 0.12 eV/Å. Atoms tagged 0 stayed where the potentials put them, and those tagged 2 moved as one body. The undoped stacks' and crystalline oxides' values were calculated beforehand in the DFT code, with the same PAW files. A threshold shift is the vacuum step of a blank, which is the same stack with a layer of HfO₂, less this stack's. The blank's layer has as many cations as this one. What HSE06 adds to the blank is taken from a blank with eight. No cell was tested for whether bonds still join the silica to the hafnia.", "check_against_measurements": "At this dose the method failed its check. With La, Al and Y, mean shifts from the blank were 0.165 V off, where predicting no shift gives 0.166, though the three came out in the measured order. From the stack with no layer, which wasn't the check's zero, they were 0.05 V off. The measured values were interpolated or scaled from other doses, and the other elements and quantities are unchecked at this one. No measured shift was compared for B. No measured shift was compared for Pa.", "limits": "There is no silicon channel, gate metal or fixed charge, and the layer was put at the interface by hand. The potentials have no explicit long-range electrostatics. PET-MAD's energies favour large dipoles more than r²SCAN's do, so it probably exaggerates differences between layers. The slab's free faces can set its gap. The melt's height is fixed by an assumed volume for each oxide, which the added thickness mostly repeats.", "note": "This is one small glass. Its step scatters from glass to glass by 0.6 to 1.2 V, depending on the layer, so only the mean of many is a prediction. A state's shares are as the DFT code divides it among the atoms, and another division would give other shares.", "zero_of_the_shifts": "The blank only adds HfO₂ to HfO₂, which should shift nothing, yet its vacuum step lies 0.21 ± 0.05 V from that of the stack with no layer, for an unknown cause. So the zero of these shifts is unsure by about that much, and those from the blank were mostly more negative than the measured ones.", "threshold_shift_of_all_cells_V": {"mean": -0.231, "standard_error": 0.065, "cells": 126, "mean_from_the_stack_with_no_layer": -0.014}, "r2SCAN": {"vacuum_step_hafnia_less_silica_eV": -0.056, "slab_gap_eV": 2.617, "highest_filled_state_shares": {"O": 0.96, "Si": 0.0, "Hf": 0.04, "B": 0.0, "Pa": 0.0}, "lowest_empty_state_shares": {"O": 0.1, "Si": 0.0, "Hf": 0.01, "B": 0.0, "Pa": 0.89}, "threshold_shift_V": -1.166, "largest_force_left_eV_per_angstrom": 0.079, "dopants": {"B": {"effective_coordination_number": 2.98, "oxygen_bond_angstrom": 1.377, "share_of_its_oxygens_on_Si": 0.33, "share_of_its_oxygens_on_Hf": 0.5}, "Pa": {"effective_coordination_number": 5.01, "oxygen_bond_angstrom": 2.161, "share_of_its_oxygens_on_Si": 0.18, "share_of_its_oxygens_on_Hf": 0.82}}, "Si_O_Si_bridges": 43, "oxygens_on_one_Si": 10, "O_O_bonds": 0}, "structure_from_the_learned_potentials": {"cell_angstrom": [10.5, 10.5, 28.0], "elements": "O O Si O Si O Si O O O O Si O Si O O Si O O O O O O Si O O O O Si O O O Si Si Si O O Si O O Si O Si O O Si Si O O Si O Si Si O Si Si O O O O O O O O O O O Si O O Si Si Hf O O Hf O Hf Hf O O O O O O Hf O Hf O O O O O Hf Hf O Hf Hf O O Hf Hf O O Hf Hf Hf O O Hf O Hf O O O O O O Hf Hf O O O Hf O Hf O O O O O O O O O O O O Hf O O O Hf Hf O B O B Pa O O O O Pa O O", "tags": "111000110001001010101111110011110111101001001100010100001011100110110101222222112212222211212222122111211211212111222212121211211121111121121121111111111111", "positions_angstrom": [[7.402, 2.966, 10.453], [3.318, 5.489, 10.037], [0.8, 7.732, 11.428], [10.055, 2.446, 9.036], [4.059, 4.326, 6.086], [10.076, 6.903, 7.877], [3.255, 6.473, 11.304], [6.368, 6.576, 16.8], [9.13, 8.247, 5.999], [6.52, 6.773, 7.84], [8.006, 0.011, 5.931], [4.364, 9.206, 10.616], [5.602, 4.932, 6.02], [1.937, 6.441, 5.778], [1.04, 7.616, 9.827], [5.473, 0.71, 6.668], [6.18, 5.675, 11.986], [7.048, 4.171, 8.072], [6.938, 7.143, 12.289], [9.766, 10.467, 7.784], [9.124, 0.394, 10.29], [5.486, 8.366, 9.793], [3.476, 10.449, 10.067], [3.758, 1.453, 9.472], [3.105, 2.91, 9.811], [9.761, 7.244, 11.716], [3.003, 5.303, 5.24], [2.064, 6.485, 7.403], [8.528, 0.215, 11.778], [5.446, 2.794, 12.417], [1.178, 4.467, 8.956], [4.609, 6.13, 12.194], [3.913, 1.186, 6.512], [8.27, 7.761, 11.467], [7.546, 4.323, 9.628], [4.644, 4.414, 15.231], [1.795, 6.556, 12.06], [9.46, 9.825, 6.294], [6.554, 5.361, 10.439], [7.665, 1.368, 8.125], [1.809, 9.397, 6.035], [8.03, 7.691, 9.874], [6.841, 5.403, 7.017], [6.835, 9.361, 8.044], [8.015, 9.212, 12.066], [10.451, 3.804, 9.783], [6.793, 7.977, 8.899], [0.389, 10.054, 5.51], [3.007, 0.001, 5.802], [5.156, 0.564, 15.753], [3.948, 2.685, 5.793], [2.802, 4.324, 9.025], [1.074, 7.456, 8.238], [0.328, 6.162, 5.473], [9.141, 1.09, 8.8], [9.542, 6.713, 6.351], [5.046, 9.648, 12.014], [3.537, 4.511, 7.566], [5.309, 1.617, 9.948], [7.155, 0.996, 11.92], [9.115, 4.755, 9.739], [3.166, 1.264, 7.958], [1.465, 8.93, 7.598], [1.213, 1.574, 12.515], [3.323, 8.031, 10.913], [2.218, 7.992, 5.273], [9.604, 0.379, 13.003], [6.232, 2.115, 11.209], [8.254, 5.712, 6.237], [0.939, 9.263, 11.991], [6.946, 0.243, 7.174], [0.754, 0.064, 13.018], [9.849, 8.821, 22.323], [2.846, 2.324, 20.754], [8.094, 4.728, 22.75], [8.098, 0.914, 21.235], [9.844, 2.326, 20.751], [4.596, 0.914, 21.238], [5.561, 8.575, 13.497], [7.787, 4.233, 15.479], [2.846, 7.572, 20.738], [1.097, 9.966, 22.755], [9.699, 5.379, 16.795], [8.1, 9.97, 22.756], [9.848, 5.044, 20.935], [6.348, 8.823, 22.327], [6.346, 10.298, 20.946], [1.099, 6.159, 21.218], [8.029, 0.994, 19.136], [2.054, 9.232, 17.656], [4.594, 9.969, 22.76], [1.463, 10.166, 14.399], [9.852, 7.572, 20.735], [2.848, 3.577, 22.336], [6.347, 3.58, 22.331], [8.095, 2.284, 22.707], [2.873, 0.549, 18.21], [9.846, 3.578, 22.333], [9.849, 10.298, 20.939], [5.898, 4.026, 17.782], [2.438, 8.783, 15.6], [6.2, 3.283, 14.301], [4.599, 2.282, 22.711], [4.611, 1.252, 19.052], [4.659, 5.502, 17.036], [1.098, 0.913, 21.233], [9.858, 2.001, 18.624], [0.497, 3.596, 18.474], [1.097, 7.523, 22.694], [9.691, 4.622, 14.83], [1.098, 4.722, 22.751], [2.94, 3.221, 15.666], [6.826, 4.792, 13.111], [0.78, 7.682, 15.454], [6.347, 5.045, 20.93], [8.1, 7.53, 22.689], [6.343, 2.325, 20.751], [2.849, 5.042, 20.937], [1.076, 5.085, 17.512], [8.098, 6.163, 21.216], [2.405, 1.76, 16.778], [4.599, 4.726, 22.752], [3.243, 7.033, 16.742], [2.847, 8.82, 22.326], [1.084, 0.924, 19.105], [7.789, 5.043, 17.447], [1.093, 2.279, 22.708], [1.396, 6.415, 18.958], [7.667, 9.224, 17.28], [6.046, 9.982, 14.81], [6.349, 7.575, 20.737], [1.198, 4.249, 15.46], [8.241, 3.36, 18.402], [3.023, 4.298, 17.325], [9.587, 6.489, 14.31], [6.256, 1.074, 16.856], [4.601, 7.529, 22.689], [4.596, 6.381, 18.975], [6.432, 2.192, 18.615], [2.847, 10.297, 20.942], [9.63, 1.226, 16.736], [7.511, 1.744, 14.591], [4.598, 6.161, 21.216], [2.961, 7.72, 18.657], [10.179, 3.231, 13.451], [0.423, 2.745, 12.437], [4.612, 1.889, 14.968], [10.019, 7.656, 14.919], [8.313, 0.13, 15.652], [0.46, 3.464, 11.263], [3.89, 8.206, 14.274], [3.933, 10.216, 16.347], [9.203, 8.769, 14.935], [6.49, 8.092, 18.513], [4.618, 9.009, 18.721], [7.87, 6.426, 18.978]]}, "structure_after_r2SCAN": {"cell_angstrom": [10.5, 10.5, 28.0], "elements": "O O Si O Si O Si O O O O Si O Si O O Si O O O O O O Si O O O O Si O O O Si Si Si O O Si O O Si O Si O O Si Si O O Si O Si Si O Si Si O O O O O O O O O O O Si O O Si Si Hf O O Hf O Hf Hf O O O O O O Hf O Hf O O O O O Hf Hf O Hf Hf O O Hf Hf O O Hf Hf Hf O O Hf O Hf O O O O O O Hf Hf O O O Hf O Hf O O O O O O O O O O O O Hf O O O Hf Hf O B O B Pa O O O O Pa O O", "tags": "111000110001001010101111110011110111101001001100010100001011100110110101222222112212222211212222122111211211212111222212121211211121111121121121111111111111", "positions_angstrom": [[7.411, 2.914, 10.42], [3.374, 5.445, 10.045], [0.808, 7.658, 11.412], [10.055, 2.446, 9.036], [4.059, 4.326, 6.086], [10.076, 6.903, 7.877], [3.275, 6.441, 11.298], [6.213, 6.274, 16.674], [9.13, 8.247, 5.999], [6.52, 6.773, 7.84], [8.006, 0.011, 5.931], [4.358, 9.175, 10.626], [5.602, 4.932, 6.02], [1.937, 6.441, 5.778], [1.057, 7.563, 9.817], [5.473, 0.71, 6.668], [6.198, 5.561, 11.971], [7.048, 4.171, 8.072], [7.009, 6.988, 12.29], [9.766, 10.467, 7.784], [9.15, 0.37, 10.272], [5.492, 8.361, 9.793], [3.479, 10.435, 10.095], [3.764, 1.419, 9.465], [3.141, 2.884, 9.813], [9.776, 7.172, 11.692], [3.003, 5.303, 5.24], [2.064, 6.485, 7.403], [8.506, 0.127, 11.735], [5.348, 2.637, 12.283], [1.204, 4.453, 8.957], [4.655, 6.152, 12.193], [3.913, 1.186, 6.512], [8.28, 7.664, 11.442], [7.562, 4.284, 9.623], [4.496, 4.101, 15.083], [1.813, 6.492, 12.039], [9.46, 9.825, 6.294], [6.535, 5.294, 10.412], [7.665, 1.368, 8.125], [1.809, 9.397, 6.035], [8.031, 7.61, 9.844], [6.841, 5.403, 7.017], [6.835, 9.361, 8.044], [7.968, 9.129, 11.95], [10.48, 3.789, 9.79], [6.793, 7.977, 8.899], [0.389, 10.054, 5.51], [3.007, 0.001, 5.802], [5.004, 0.272, 15.633], [3.948, 2.685, 5.793], [2.825, 4.296, 9.036], [1.074, 7.456, 8.238], [0.328, 6.162, 5.473], [9.141, 1.09, 8.8], [9.542, 6.713, 6.351], [5.015, 9.536, 12.053], [3.537, 4.511, 7.566], [5.348, 1.55, 9.809], [7.131, 0.907, 11.816], [9.128, 4.723, 9.769], [3.166, 1.264, 7.958], [1.465, 8.93, 7.598], [1.154, 1.459, 12.483], [3.319, 7.984, 10.863], [2.218, 7.992, 5.273], [9.557, 0.222, 12.981], [6.226, 2.027, 11.105], [8.254, 5.712, 6.237], [0.938, 9.194, 11.931], [6.946, 0.243, 7.174], [0.703, -0.053, 12.992], [9.723, 8.496, 22.177], [2.719, 1.999, 20.608], [7.968, 4.403, 22.604], [7.972, 0.589, 21.089], [9.718, 2.001, 20.606], [4.47, 0.589, 21.092], [5.433, 8.283, 13.434], [7.639, 3.904, 15.372], [2.72, 7.246, 20.592], [0.971, 9.641, 22.609], [9.551, 5.088, 16.65], [7.974, 9.645, 22.61], [9.722, 4.719, 20.789], [6.222, 8.498, 22.181], [6.22, 9.973, 20.8], [0.973, 5.834, 21.072], [7.893, 0.683, 18.987], [1.904, 8.91, 17.537], [4.468, 9.644, 22.615], [1.403, 10.014, 14.359], [9.726, 7.247, 20.589], [2.722, 3.252, 22.19], [6.221, 3.255, 22.185], [7.969, 1.959, 22.561], [2.754, 0.231, 18.105], [9.72, 3.253, 22.188], [9.723, 9.973, 20.793], [5.749, 3.708, 17.634], [2.287, 8.504, 15.497], [6.076, 2.997, 14.199], [4.472, 1.957, 22.565], [4.492, 0.929, 18.919], [4.508, 5.172, 16.884], [0.971, 0.588, 21.088], [9.729, 1.66, 18.489], [0.348, 3.264, 18.315], [0.971, 7.198, 22.548], [9.524, 4.339, 14.698], [0.972, 4.397, 22.605], [2.776, 2.897, 15.499], [6.732, 4.59, 13.074], [0.627, 7.452, 15.197], [6.221, 4.72, 20.784], [7.974, 7.204, 22.543], [6.216, 2.0, 20.605], [2.723, 4.717, 20.791], [0.924, 4.75, 17.367], [7.972, 5.838, 21.07], [2.332, 1.482, 16.691], [4.473, 4.401, 22.606], [3.081, 6.718, 16.586], [2.721, 8.495, 22.18], [0.945, 0.596, 18.957], [7.654, 4.708, 17.326], [0.967, 1.954, 22.562], [1.257, 6.074, 18.808], [7.487, 8.949, 17.146], [5.921, 9.657, 14.757], [6.223, 7.25, 20.591], [1.01, 3.888, 15.294], [8.103, 3.05, 18.277], [2.859, 4.009, 17.138], [9.418, 6.193, 14.152], [6.103, 0.8, 16.723], [4.475, 7.204, 22.543], [4.471, 6.069, 18.815], [6.297, 1.882, 18.494], [2.721, 9.972, 20.796], [9.497, 0.912, 16.6], [7.332, 1.413, 14.487], [4.472, 5.836, 21.07], [2.809, 7.383, 18.516], [9.925, 3.017, 13.232], [0.347, 2.608, 12.343], [4.477, 1.572, 14.803], [9.846, 7.383, 14.714], [8.135, -0.188, 15.582], [0.565, 3.402, 11.23], [3.732, 7.977, 14.15], [3.79, 9.922, 16.237], [9.008, 8.476, 14.744], [6.328, 7.74, 18.386], [4.476, 8.674, 18.565], [7.711, 6.112, 18.828]]}, "run_times": ["melt and quench of 2 cells with the learned potential PET-MAD, 64 runs (156 atoms): 2,902 to 4,770 s each on 4 vCPUs (AMD EPYC).", "r²SCAN relaxation, 127 runs (156 atoms): 248 to 3,036 s each on 16 vCPUs (AMD EPYC, Intel Xeon).", "HSE06 single point, 4 runs (156 atoms): 382 to 562 s each on 16 vCPUs (AMD EPYC)."]}